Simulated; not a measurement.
{"formula": "Ca5Bi3F", "space_group": "I4/mcm", "property": "electronic permittivity and Born charges", "method": {"name": "HSE06 perturbation theory, with the ions held, on the structure from r²SCAN+rVV10", "program": "dft", "known_error": "In our tests of HSE06 on 19 crystals without moments, the electronic permittivity was typically 2% from the measured one, and at worst 35% too low."}, "notes": ["The structure's stability wasn't tested in HSE06.", "The remaining notes are on the crystal's structure and ground state.", "Without spin–orbit coupling, the gap in r²SCAN+rVV10 of a compound of Pb, Bi or Po can be far wider than the real one, as it is in PbTe and Bi₂Te₃.", "With spin–orbit coupling a gap in r²SCAN+rVV10 is usually too narrow, so it needn't be nearer the real one than the gap without."], "caution": "Some of these results are doubtful; see the notes after them.", "structure": {"cell": {"a": 8.601, "c": 13.937}, "sites": [["Ca", "4c", 0, 0, 0], ["Ca", "16l", 0.1466, 0.6466, 0.1421], ["Bi", "4a", 0, 0, 0.25], ["Bi", "8h", 0.3429, 0.8429, 0], ["F", "4b", 0, 0.5, 0.25]], "relaxed_in": "r²SCAN+rVV10", "starting_structure": "a guess, made by putting other elements into another crystal's structure, and relaxing or resizing it with learned potentials"}, "values": {"electronic_permittivity": null, "refractive_index": null, "principal_refractive_indices": null, "birefringence": null, "reflectance_below_the_gap": null, "electronic_polarisability_Å3_per_formula_unit": null, "electronic_permittivity_tensor": null, "born_charges_e": null}, "ground_state": {"method": "r²SCAN+rVV10", "program": "dft", "energy_above_hull_meV_per_atom": 0, "magnetic_order": "none"}, "notes_on_the_results": {"notes": ["The numbers that follow are only as calculated, and are too unsure to count as results. The response to a field didn't converge with the k-points of our usual mesh, and no finer one was run.", "Electronic permittivity ε∞, with the ions held: 10.24 in the plane of a and b and 9.11 along c, with a mean of 9.86. Well below the gap and above the vibrations, the mean gives a refractive index of 3.141, and the birefringence is 0.183, with the lower index for a field along c.", "Born charges in e, as means over directions: Ca1 +2.23, Ca2 +2.38 (principal values +1.97, +2.39 and +2.79), Bi1 −3.22, Bi2 −3.08 (principal values −3.45, −3.06 and −2.74), F −2.38 (principal values −2.82, −2.16 and −2.16).", "Where the gap without exact exchange is narrow or closed, as it is here, HSE06's electronic permittivity can be far off.", "Spin–orbit coupling closes the gap in r²SCAN+rVV10, so these values, which leave it out, may be far off."]}, "run_times": {"this_property": ["HSE06 single point (18 atoms, 16 k-points): 30 s on 16 vCPUs (Intel Xeon).", "HSE06 DFPT permittivity and Born charges with their ground state (18 atoms, 16 k-points): 13 min on 32 vCPUs (Intel Xeon).", "Together these used 7.2 vCPU-hours."]}}